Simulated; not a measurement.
{"formula": "YAl6Si18O2N30", "space_group": "P1", "property": "effective masses", "method": {"name": "r²SCAN without spin–orbit coupling or phonons, as the bare bands' conductivity masses, averaged over each edge's carriers at 300 K", "program": "The DFT code and BoltzTraP2 26.3.1"}, "notes": ["A carrier's mass is the harmonic mean over directions.", "The distance to the next band is the least at one k-point, among the states within 0.1 eV of the edge.", "The moments are held in their order, which a real crystal may have lost at 300 K. Another order, even of nearly the same energy, can halve or double a heavy mass.", "Values are capped at 50 mₑ. A heavier mass is only rough, and the interpolation's noise can make it far too light.", "The remaining notes are on the crystal's structure and ground state.", "r²SCAN can choose the wrong magnetic order, or give one to a crystal that really has none."], "caution": "Some of these results are doubtful; see the notes after them.", "structure": {"cell": {"a": 7.883, "b": 7.881, "c": 11.339, "alpha": 89.58, "beta": 89.95, "gamma": 60.38}, "sites": [["Y", "1a", 0.0011, -0.001, 0.0013], ["Al", "1a", 0.0971, 0.7656, 0.7327], ["Al", "1a", 0.1846, 0.5798, 0.9859], ["Al", "1a", 0.4154, 0.7617, 0.8794], ["Al", "1a", 0.5085, 0.5881, 0.1375], ["Al", "1a", 0.7562, 0.8449, 0.8818], ["Al", "1a", 0.7562, 0.8422, 0.3888], ["Si", "1a", 0.1068, 0.7504, 0.2464], ["Si", "1a", 0.1447, 0.1191, 0.7361], ["Si", "1a", 0.1603, 0.1072, 0.2423], ["Si", "1a", 0.1774, 0.5883, 0.4878], ["Si", "1a", 0.2384, 0.1922, 0.491], ["Si", "1a", 0.2468, 0.1922, 0.9874], ["Si", "1a", 0.4174, 0.7634, 0.3813], ["Si", "1a", 0.5091, 0.5883, 0.6376], ["Si", "1a", 0.5757, 0.9409, 0.6354], ["Si", "1a", 0.5856, 0.2452, 0.9892], ["Si", "1a", 0.5873, 0.2427, 0.4887], ["Si", "1a", 0.5885, 0.9358, 0.135], ["Si", "1a", 0.7467, 0.1626, 0.2396], ["Si", "1a", 0.7498, 0.1645, 0.7322], ["Si", "1a", 0.8352, 0.4171, 0.3845], ["Si", "1a", 0.8429, 0.4227, 0.8842], ["Si", "1a", 0.9208, 0.5147, 0.63], ["Si", "1a", 0.9311, 0.5119, 0.1378], ["O", "1a", 0.3409, 0.6881, 0.0126], ["O", "1a", 0.3581, 0.6689, 0.506], ["N", "1a", 0.0055, 0.0072, 0.2095], ["N", "1a", 0.0162, 0.7559, 0.8837], ["N", "1a", 0.0244, 0.7224, 0.3785], ["N", "1a", 0.0558, 0.6282, 0.6171], ["N", "1a", 0.0648, 0.6309, 0.1332], ["N", "1a", 0.2487, 0.0347, 0.88], ["N", "1a", 0.2785, 0.0199, 0.3787], ["N", "1a", 0.3185, 0.0711, 0.6267], ["N", "1a", 0.3252, 0.0616, 0.1232], ["N", "1a", 0.3372, 0.3452, 0.4615], ["N", "1a", 0.3473, 0.6843, 0.2633], ["N", "1a", 0.3504, 0.3296, 0.9543], ["N", "1a", 0.358, 0.6762, 0.7488], ["N", "1a", 0.6241, 0.3392, 0.62], ["N", "1a", 0.6424, 0.3205, 0.1195], ["N", "1a", 0.6535, 0.0051, 0.5122], ["N", "1a", 0.6594, 0.0076, 0.7537], ["N", "1a", 0.6651, 0.6635, 0.3833], ["N", "1a", 0.6662, -0.0005, 0.2562], ["N", "1a", 0.6676, 0.6829, 0.6333], ["N", "1a", 0.679, 0.0001, 0.0142], ["N", "1a", 0.6771, 0.663, 0.8968], ["N", "1a", 0.6821, 0.6824, 0.1298], ["N", "1a", 0.7181, 0.2786, 0.3743], ["N", "1a", 0.7349, 0.2695, 0.8789], ["N", "1a", 0.9848, 0.3543, 0.2578], ["N", "1a", 0.9808, 0.3705, 0.7569], ["N", "1a", 0.9876, 0.3609, 0.5057], ["N", "1a", 0.9933, 0.0304, 0.7043], ["N", "1a", 0.9963, 0.3568, 0.0104]], "relaxed_in": "r²SCAN", "starting_structure": "a calculated one from the Materials Project"}, "values": {"electron_mass_mₑ": "over 50", "electron_masses_by_direction_mₑ": {"along c": 35, "at 4° from the normal to the ac plane": "over 50", "at 4° from a": "over 50"}, "electron_density_of_states_mass_mₑ": 9.8, "effective_density_of_conduction_states_at_300_K_per_cm3": 7.7e+20, "distance_to_the_next_conduction_band_of_its_spin_eV": 3.68, "hole_mass_mₑ": 4.1, "hole_masses_by_direction_mₑ": {"at 11° from a": 2.2, "at 11° from the normal to the ac plane": 3.6, "along c": "over 50"}, "hole_density_of_states_mass_mₑ": 3.6, "effective_density_of_valence_states_at_300_K_per_cm3": 1.7e+20, "distance_to_the_next_valence_band_of_its_spin_eV": 0.02}, "ground_state": {"method": "r²SCAN", "program": "dft", "energy_above_hull_meV_per_atom": 101, "magnetic_order": "antiferromagnetic"}, "notes_on_the_results": {"notes": ["Electrons: 34.7 mₑ along c, 64 at 4° from the normal to the ac plane and 190 at 4° from a, with a harmonic mean of 60. Their density-of-states mass, with all bands and valleys, is 9.80 mₑ. At the edge's own wavevector, the next band of its spin lies 3.73 eV higher. Among the states within 0.1 eV of the edge, that vertical distance falls to about 3.68 eV.", "Holes: 2.23 mₑ at 11° from a, 3.65 at 11° from the normal to the ac plane and 150 along c, with a harmonic mean of 4.12. Their density-of-states mass, with all bands and valleys, is 3.62 mₑ. At the edge's own wavevector, the next band of its spin lies 0.02 eV lower. Among the states within 0.1 eV of the edge, that vertical distance is no smaller.", "The gap of these bands, 0.36 eV, is well under HSE06's, 1.10, so their edges may be other states than the real ones, or have other shapes.", "The magnetic cell is twice as large as the crystal's primitive cell. That folds the bands, so the next band can be the same one, brought from another wavevector.", "The remaining notes are on the crystal's structure and ground state.", "In r²SCAN, a gap as narrow as this crystal's is often half the real one, or less."], "on_the_method": {"known_error": "We have no test on magnets or on bands as narrow as its electrons' and holes', whose masses depend strongly on the functional, and whose real carriers often hop as small polarons."}}, "run_times": {"this_property": ["r²SCAN single point with band energies, 7 runs (114 atoms, 98 k-points, spin-polarised): from 9.3 min (bands at 104 k-points) to 34 min (bands at 160 k-points) on 16 vCPUs, summing to 2.4 h.", "BoltzTraP2, band interpolation and Boltzmann transport (114 atoms, 16 bands, 211 irreducible k-points): 4 s on 4 vCPUs (AMD EPYC).", "Together these used 39 vCPU-hours."]}}